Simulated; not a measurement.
{"formula": "SrIrGa4", "space_group": "Pmma", "property": "Mössbauer parameters", "of": {"nucleus": "193Ir"}, "method": {"name": "r²SCAN", "program": "dft", "known_error": "These runs use's own PAW data, which differ from the ground state's."}, "notes": ["Spin–orbit coupling is left out, which can move the gradients at and beside Ir. In our tests it moved some heavy elements' by next to nothing, and Bi's in Bi₂Se₃ by over half."], "caution": "Some of these results are doubtful; see the notes after them.", "values": {"sites": {"Ir": {"isomer_shift_mm_per_s": 0.2, "quadrupole_splitting_mm_per_s": -0.27}}}, "structure": {"cell": {"a": 7.876, "b": 4.094, "c": 7.253}, "sites": [["Sr", "2e", 0.25, 0, 0.3839], ["Ir", "2e", 0.25, 0, 0.8163], ["Ga", "2a", 0, 0, 0], ["Ga", "2f", 0.25, 0.5, 0.0552], ["Ga", "4j", 0.0672, 0.5, 0.7018]], "relaxed_in": "r²SCAN", "starting_structure": "a calculated one, made by putting other elements into a structure from the Materials Project or the Crystallography Open Database and relaxing it with the learned potential PET-OMat"}, "ground_state": {"method": "r²SCAN", "program": "dft", "energy_above_hull_meV_per_atom": 37, "magnetic_order": "none"}, "notes_on_the_results": {"notes": ["The parameters are for atoms at rest. Velocities are for the γ ray of 73 keV. The splitting has the sign of eQVzz, for the ground level's tabulated quadrupole moment Q of +751 mb (Stone, IAEA, INDC(NDS)-0833, 2021).", "At Ir, a coarser mesh of k-points changes the quadrupole splitting by 0.08 mm/s.", "So its gradient, in 10²¹ V/m², isn't given as a value: Vzz = −1.60 along a and η = 0.77.", "By Löwdin's projections in the DFT code, Ir's d orbitals hold 8.08 electrons, and dxy + dx²−y² − (dxz + dyz)/2 − dz² is +0.07, with z along the axis of Vzz. These counts move charge from anions to cations, so they compare only between sites with like neighbours, and to about 0.03 electron. A positive imbalance makes Vzz more positive, but uneven p orbitals, which aren't counted, often outweigh it.", "The isomer shift is against Ir metal, from the density at the nucleus by a straight line that is fitted to the measured shifts of 7 sites. So few sites make the known error itself unsure, and five of them are complex ions, which we calculated in salts of our own choice."]}, "run_times": {"this_property": ["r²SCAN single point with electric field gradients (12 atoms, 792 k-points): 50 s on 4 vCPUs (Intel Xeon).", "r²SCAN single point with electric field gradients on a coarser k-mesh as a check (12 atoms, 360 k-points): 32 s on 4 vCPUs (Intel Xeon).", "r²SCAN single point (12 atoms, 360 k-points): 49 s on 4 vCPUs (AMD EPYC).", "Together these used 8.7 vCPU-minutes."]}}